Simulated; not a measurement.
{"subject": "Segregation of Cu in place of Al to the coincidence interface of NiAl(110) with two sheets of graphene", "series": ["Guests in place of Al at the coincidence interface of NiAl(110) with two sheets of graphene, in which the guest changes", "Cu in place of Al at the interfaces of NiAl (CsCl type), in which the other material or the faces that meet changes"], "method": "Plane-wave PAW r²SCAN+rVV10, at a cutoff of 480 eV, with no spin–orbit coupling, zero-point energy or entropy. The periodic cell has 188 sites and one guest for every 1.04 nm² of the interface, 8.6 Å from its images. Its size is fixed, and its second interface, whose atoms are held, is 13.7 Å away across the NiAl. The learned potential PET-MAD proposed forms at the interface from 73 starts. r²SCAN+rVV10 relaxed 11 of those forms, mostly the likeliest to be lowest. The perfect crystal, in a cell of 128 sites, was searched likewise. Throughout, the perfect crystal included, the guest replaces one Al atom. It may prefer another sort of site, which isn't compared here. A guest beside a vacancy wasn't tried, and a large one may lie lower there. Nor was it tried on the sites of the C or inside that, where it may lie lower. Relaxations ran to 0.015 eV/Å, looser than the program's default, on 5 k-points with a Gaussian smearing of 0.25 eV. Each energy is a single point on 29 k-points, at a smearing of 0.15 eV, with a search for lower electronic states, extrapolated to no smearing. In those the program solves a few k-points and interpolates to the rest, which isn't its default, and the search's trials take a coarser mesh. The other cells' meshes are about as dense. The other methods are such single points on r²SCAN+rVV10's lowest structures, scaled to their own volume of NiAl: rev-vdW-DF2 (390 eV, lengths × 1.0083) and RPBE+D4 (390 eV, lengths × 0.9979). Neighbours are an element's atoms up to 1.25 times as far as its nearest. A segregation energy is a form's energy less that of the guest's lowest form in the perfect crystal, so a negative one means that the interface binds it. Whether the guest would dissolve or precipitate isn't tested.", "known_errors": "In our tests on 6 cases at interfaces, twice the area moved the lowest segregation energy by 0.04 eV on average (8% of the mean size, and at most 0.11 eV), and the change in the work of separation by 0.07 eV on average (8% of the mean size, and at most 0.18 eV). Harder searches on other potentials found a form over 0.05 eV lower, in the bulk or at the interface, in none of 20 random cases, and on the faces in 4 of 20. None of those tests had a compound wire or SiO2. ", "lab_check": "Too few measurements could be compared to pass or fail our segregation energies at interfaces. Against the only one, a loosely measured enthalpy at Al's interface with Al₂O₃, r²SCAN bound the guest too weakly, by 57% of the measured size.", "clean_interface": {"method": "r²SCAN+rVV10", "surface_cells_of_wire_and_partner": [9, 20], "angle_between_their_shortest_lattice_vectors_deg": 30.0, "wire_strain_percent": 0, "partner_principal_strains_percent": [0.8, -1.2], "wire_thickness_A": 13.7, "partner_thickness_A": 7.0, "wire_atoms_in_a_full_layer": 18, "wire_atoms_added_at_the_interface": 0, "wires_outer_layers": [{"atoms": 18, "spacing_from_the_partners_first_layer_A": 3.64}], "pairs_across_the_interface": {"Al-C": {"shortest_A": 3.58}, "Ni-C": {"shortest_A": 3.73}}, "work_of_separation_J_m2": 0.39, "work_of_parting_one_layer_within_the_wire_J_m2": 4.08, "found_by": "learned potentials' searches over translations and the number of the wire's formula units, with the lowest forms relaxed in r²SCAN+rVV10. The orientation and termination were chosen, and the interface was kept sharp."}, "in_the_perfect_crystal": [{"form": "in place of Al", "r²SCAN+rVV10": {"site_without_the_guest": {"neighbours": "8 Ni at a mean 2.47 Å and 6 Al at a mean 2.86 Å", "Voronoi_volume_A3": 11.7}, "guest_to_neighbours_A": {"Ni": [2.5, 2.5, 2.5, 2.5, 2.5, 2.5, 2.5, 2.5], "Al": [2.81, 2.81, 2.81, 2.82, 2.82, 2.82]}, "guest_Voronoi_volume_A3": 11.8, "largest_move_of_the_host_A": 0.04, "guest_Bader_charge_e": -0.12}}], "at_the_interface": [{"form": "in place of Al, 3.8 Å from the plane", "such_places_per_nm2": 1.92, "r²SCAN+rVV10": {"site_without_the_guest": {"neighbours": "8 Ni at a mean 2.45 Å and 6 Al at a mean 2.88 Å", "Voronoi_volume_A3": 11.5}, "guest_to_neighbours_A": {"Ni": [2.42, 2.42, 2.46, 2.46, 2.49, 2.49, 2.49, 2.49], "Al": [2.78, 2.78, 2.83, 2.83, 2.91, 2.92]}, "guest_Voronoi_volume_A3": 11.5, "largest_move_of_the_host_A": 0.07, "guest_Bader_charge_e": -0.1, "segregation_energy_eV": 0.15}}, {"form": "in place of Al, 3.8 Å from the plane", "such_places_per_nm2": 0.96, "r²SCAN+rVV10": {"site_without_the_guest": {"neighbours": "8 Ni at a mean 2.45 Å and 6 Al at a mean 2.88 Å", "Voronoi_volume_A3": 11.5}, "guest_to_neighbours_A": {"Ni": [2.42, 2.42, 2.46, 2.46, 2.49, 2.49, 2.49, 2.49], "Al": [2.78, 2.78, 2.83, 2.83, 2.91, 2.92]}, "guest_Voronoi_volume_A3": 11.5, "largest_move_of_the_host_A": 0.08, "guest_Bader_charge_e": -0.1, "segregation_energy_eV": 0.15}}, {"form": "in place of Al, 3.8 Å from the plane", "such_places_per_nm2": 0.96, "r²SCAN+rVV10": {"site_without_the_guest": {"neighbours": "8 Ni at a mean 2.45 Å and 6 Al at a mean 2.88 Å", "Voronoi_volume_A3": 11.5}, "guest_to_neighbours_A": {"Ni": [2.42, 2.42, 2.46, 2.46, 2.49, 2.49, 2.49, 2.49], "Al": [2.78, 2.78, 2.83, 2.83, 2.92, 2.92]}, "guest_Voronoi_volume_A3": 11.5, "largest_move_of_the_host_A": 0.08, "guest_Bader_charge_e": -0.1, "segregation_energy_eV": 0.15}}, {"form": "in place of Al, 3.8 Å from the plane (the tightest site)", "such_places_per_nm2": 1.92, "r²SCAN+rVV10": {"site_without_the_guest": {"neighbours": "8 Ni at a mean 2.45 Å and 6 Al at a mean 2.88 Å", "Voronoi_volume_A3": 11.5}, "guest_to_neighbours_A": {"Ni": [2.42, 2.42, 2.46, 2.46, 2.49, 2.49, 2.49, 2.49], "Al": [2.78, 2.78, 2.83, 2.83, 2.91, 2.91]}, "guest_Voronoi_volume_A3": 11.5, "largest_move_of_the_host_A": 0.1, "guest_Bader_charge_e": -0.1, "segregation_energy_eV": 0.15}}, {"form": "in place of Al, 3.8 Å from the plane", "such_places_per_nm2": 0.96, "r²SCAN+rVV10": {"site_without_the_guest": {"neighbours": "8 Ni at a mean 2.45 Å and 6 Al at a mean 2.88 Å", "Voronoi_volume_A3": 11.5}, "guest_to_neighbours_A": {"Ni": [2.42, 2.42, 2.46, 2.46, 2.49, 2.49, 2.49, 2.49], "Al": [2.79, 2.79, 2.83, 2.83, 2.9, 2.9]}, "guest_Voronoi_volume_A3": 11.5, "largest_move_of_the_host_A": 0.12, "guest_Bader_charge_e": -0.1, "segregation_energy_eV": 0.15}}, {"form": "in place of Al, 3.8 Å from the plane", "such_places_per_nm2": 1.92, "r²SCAN+rVV10": {"site_without_the_guest": {"neighbours": "8 Ni at a mean 2.45 Å and 6 Al at a mean 2.88 Å", "Voronoi_volume_A3": 11.5}, "guest_to_neighbours_A": {"Ni": [2.42, 2.42, 2.46, 2.46, 2.49, 2.49, 2.49, 2.49], "Al": [2.78, 2.78, 2.83, 2.83, 2.91, 2.91]}, "guest_Voronoi_volume_A3": 11.5, "largest_move_of_the_host_A": 0.1, "guest_Bader_charge_e": -0.1, "segregation_energy_eV": 0.15}}, {"form": "in place of Al, 1.7 Å from the plane (the roomiest site)", "such_places_per_nm2": 1.92, "r²SCAN+rVV10": {"site_without_the_guest": {"neighbours": "6 Ni at a mean 2.51 Å and 4 Al at a mean 2.88 Å", "Voronoi_volume_A3": 16.6}, "guest_to_neighbours_A": {"Ni": [2.49, 2.49, 2.51, 2.51, 2.51, 2.52], "Al": [2.81, 2.81, 2.81, 2.82]}, "guest_Voronoi_volume_A3": 16.3, "largest_move_of_the_host_A": 0.05, "guest_Bader_charge_e": -0.09, "segregation_energy_eV": 0.3}}], "lowest_form": {"segregation_energy_eV": {"r²SCAN+rVV10": 0.15, "rev-vdW-DF2": 0.16, "RPBE+D4": 0.18}, "agreement": "The methods agree on the sign. In r²SCAN+rVV10, rev-vdW-DF2 and RPBE+D4 the guest prefers the bulk. They span 0.03 eV, or 17% of the largest."}, "cohesion": {"method": "The cell is parted between its two materials by 13 Å of vacuum, with a dipole correction, and relaxed. The change in the work of separation is the guest's energy on the faces less that in its lowest form at the interface (Rice and Wang's measure), so a positive one strengthens it and a negative one embrittles it. This is ideal brittle parting, with no plasticity, and it matters only as far as the guest gathers there. r²SCAN+rVV10 relaxed 2 of the potential's forms on the faces. The two materials stay joined at the cell's second interface.", "lab_check": "This sort missed its lab check, of the sign of a guest's effect on adhesion. With the guest in the lowest form that counted on either face, r²SCAN (in some cases r²SCAN+rVV10) had the right sign in 12 of 13 cases where it lowers a measured adhesion, and in 6 of 11 where it raises one (3 of 11 before we found values on oxides' faces unsound, and stopped counting them). With the guest kept on the wire's face those were 9 of 13 and 9 of 11. Most of the measurements are loose, and a bare face can be far more reactive than a real one.", "with_the_guest_on_the_face_of_the_wire": {"form": "in place of Al, 2.2 Å beneath the outermost plane of the face of NiAl", "r²SCAN+rVV10": {"site_without_the_guest": {"neighbours": "8 Ni at a mean 2.45 Å and 6 Al at a mean 2.88 Å", "Voronoi_volume_A3": 11.5}, "guest_to_neighbours_A": {"Ni": [2.42, 2.42, 2.46, 2.46, 2.49, 2.49, 2.49, 2.49], "Al": [2.78, 2.78, 2.83, 2.83, 2.92, 2.92]}, "guest_Voronoi_volume_A3": 11.5, "largest_move_of_the_host_A": 0.07, "guest_Bader_charge_e": -0.1, "change_in_work_function_eV": -0.01, "segregation_energy_eV": 0.14}, "change_in_work_of_separation_eV_per_guest": {"r²SCAN+rVV10": -0.01, "rev-vdW-DF2": -0.01, "RPBE+D4": -0.02}, "at_this_coverage": {"r²SCAN+rVV10": {"J_m2": 0.0, "percent_of_the_clean_work": -0.4}}, "agreement": "In r²SCAN+rVV10, rev-vdW-DF2 and RPBE+D4 the value is within 0.05 eV of zero."}, "with_the_guest_on_the_face_of_the_other_material": "No form there counted, so there's no value, though that parting may be the easier one."}, "structure": {"about": "The lowest form at the interface, relaxed in r²SCAN+rVV10, in Å, from the guest outwards. The interface is normal to z.", "cell": [[8.573, 0.0, 0.0], [0.0, 12.123, 0.0], [-4.121, 0.0, 20.717]], "atoms": "Cu 0.00 0.00 0.00; Ni 1.43 0.00 1.95; Ni -1.43 0.00 1.95; Ni 1.46 0.00 -1.98; Ni -1.46 0.00 -1.98; Ni -1.44 -2.03 0.05; Ni 1.44 2.03 0.05; Ni -1.44 2.03 0.05; Ni 1.44 -2.03 0.05; Al 0.00 -1.99 -1.94; Al 0.00 1.99 -1.94; Al -2.83 0.00 0.05; Al 2.83 0.00 0.05; Al 0.00 -2.00 2.12; Al 0.00 2.00 2.12; Al 0.00 0.00 -3.99; Al 2.86 -2.02 -1.97; Al -2.86 2.03 -1.97; Al -2.86 -2.02 -1.97; Al 2.86 2.03 -1.97; Al 0.00 -4.04 0.07; Al 0.00 4.05 0.07; Al -2.86 -2.01 2.16; Al 2.86 -2.01 2.16; Al -2.86 2.02 2.16; Al 2.86 2.02 2.16; Ni -1.42 -2.02 -3.99; Ni 1.43 -2.02 -3.99; Ni 1.43 2.02 -3.99; Ni -1.43 2.02 -3.99; Ni -1.42 -4.03 -1.95; Ni 1.42 -4.03 -1.95; Ni -1.42 4.03 -1.95; Ni 1.42 4.03 -1.95; Ni 4.29 0.00 -1.95; Ni -4.29 0.00 1.96; Ni 1.43 4.04 1.98; Ni -1.43 4.04 1.98; Ni 1.43 -4.04 1.98; Ni -1.43 -4.04 1.98; Ni -4.29 2.01 0.04; Ni -4.29 -2.01 0.04; Al -2.86 0.00 -3.98; Al 2.86 0.00 -3.98; Al -2.86 -4.03 0.07; Al 2.86 -4.03 0.07; Al 2.86 4.04 0.07; Al -2.85 4.04 0.07; Al 0.00 -4.04 -3.97; Al 0.00 4.04 -3.98; C 0.64 -0.37 5.71; C -0.79 -0.37 5.71; C 1.36 0.84 5.71; C -1.51 0.84 5.71; C 1.36 -1.58 5.71; C 0.64 2.05 5.71; C -1.50 -1.58 5.71; C -0.79 2.05 5.71; Ni 1.43 0.00 -5.99; Ni -1.43 0.00 -5.99; Ni 4.29 -2.02 -4.00; Ni 4.29 2.02 -4.00; Ni 4.29 -4.04 -1.95; Ni 4.29 4.05 -1.95; Ni -4.29 -4.04 1.98; Ni -4.29 4.04 1.98; Ni -1.43 -6.06 0.04; Ni 1.43 -6.06 0.04; Al 0.00 -2.02 -6.01; Al 0.00 2.02 -6.01; Al -2.86 -4.04 -3.98; Al 2.86 -4.04 -3.98; Al 2.86 4.04 -3.98; Al -2.86 4.04 -3.98; Al 0.00 -6.06 -1.96; C 0.64 -2.79 5.71; C -0.79 -2.79 5.71; C 2.78 0.84 5.71; Al 0.00 -6.06 2.16; C -2.93 0.84 5.71; C 2.78 -1.58 5.71; C -2.93 -1.58 5.71; C 1.36 3.27 5.71; C -1.51 3.27 5.71; C -3.65 -0.37 5.71; Al 2.86 2.02 -6.01; Al -2.86 -2.02 -6.01; Al 2.86 -2.02 -6.01; Al -2.86 2.02 -6.01; Al -2.85 -6.06 -1.97; Al 2.85 -6.06 -1.97; Al -2.86 -6.06 2.16; Al 2.86 -6.06 2.16; C -3.65 2.05 5.71; C 1.36 -4.01 5.71; C -1.51 -4.01 5.71; C 2.78 3.27 5.72; C -2.93 3.27 5.72; C 0.64 4.48 5.72; C -0.79 4.48 5.72; C -3.65 -2.80 5.71; Ni 1.43 -4.04 -5.99; Ni -1.43 -4.04 -5.99; Ni -1.43 4.04 -5.99; Ni 1.43 4.04 -5.99; Ni 4.29 0.00 -5.99; Ni -1.43 -6.06 -4.00; Ni 1.43 -6.06 -4.00; Ni -4.29 -6.06 0.05; C 2.78 -4.01 5.72; C -2.93 -4.01 5.72; C -5.07 -0.37 5.71; C 0.64 -5.22 5.71; C -0.79 -5.22 5.71; C -5.07 2.05 5.71; Al 0.00 0.00 -8.10; C -3.65 4.48 5.72; C -5.07 -2.80 5.71; C 1.36 5.69 5.72; C -1.50 5.69 5.72; Ni -1.43 -2.02 -7.93; Ni -1.43 2.02 -7.93; Ni 1.43 -2.02 -7.93; Ni 1.43 2.02 -7.93; Ni 4.29 -4.04 -5.99; Ni 4.29 4.04 -5.99; Ni 4.29 -6.06 -3.99; C 2.78 5.69 5.72; Al 0.00 -6.06 -6.01; C -3.65 -5.22 5.72; C -2.93 5.69 5.72; Al 2.86 0.00 -8.11; C -5.07 4.48 5.72; Al -2.86 -6.06 -6.01; Al 2.86 -6.06 -6.01; Al 0.00 4.04 -8.10; Al 0.00 -4.04 -8.11; C -0.06 0.81 9.06; C -0.77 -0.40 9.06; C 1.37 0.81 9.06; C -0.06 -1.62 9.06; Ni 4.28 2.02 -7.93; Ni 4.29 -2.02 -7.93; C -5.07 -5.22 5.72; C 1.37 -1.62 9.05; C 2.09 -0.40 9.06; C -0.77 2.02 9.06; C -2.20 -0.40 9.06; Al 2.86 -4.04 -8.10; Al 2.86 4.04 -8.11; C 2.09 2.02 9.06; C -0.77 -2.83 9.05; C -2.20 2.02 9.06; C -2.92 0.81 9.06; C -0.06 3.23 9.06; C -2.92 -1.62 9.06; C 2.09 -2.83 9.05; C 1.37 3.23 9.06; C -2.20 -2.83 9.06; C -0.06 -4.04 9.05; Al 5.72 0.00 -8.11; C 1.37 -4.04 9.05; C -2.92 3.23 9.06; Ni -1.43 -6.06 -7.93; C -4.34 0.81 9.06; Ni 1.43 -6.06 -7.93; C -0.77 4.45 9.06; C -4.34 -1.62 9.05; C 2.09 4.45 9.06; C -2.20 4.45 9.06; C -2.92 -4.04 9.06; C -5.06 -0.40 9.06; C -0.77 -5.25 9.05; C -4.34 3.23 9.06; C -5.06 2.02 9.06; C 2.09 -5.25 9.05; C -0.06 5.66 9.06; C -2.20 -5.25 9.06; Al 5.72 4.04 -8.11; Al 5.72 -4.04 -8.11; C -5.06 -2.83 9.05; C 1.37 5.66 9.05; C -4.34 -4.04 9.06; Ni 4.29 6.06 -7.93; C -2.92 5.66 9.06; C -5.06 4.45 9.06; C -4.34 5.66 9.05; C -5.06 -5.25 9.05"}, "run_times": ["r²SCAN+rVV10 stresses of the perfect crystal, for its lattice, in the DFT code (2 atoms): 11 s on 16 vCPUs (AMD EPYC).", "relaxations with the learned potential PET-MAD, which propose the guest's sites, 3 runs (128 to 188 atoms): 73 to 395 s each on 16 vCPUs (AMD EPYC).", "r²SCAN+rVV10 relaxation, 20 runs (128 to 188 atoms): 169 to 2,214 s each on 8 vCPUs (AMD EPYC, AMD EPYC 9755, Intel Xeon).", "r²SCAN+rVV10 single point, with a search for lower electronic states, in the DFT code, 10 runs (128 to 188 atoms): 189 to 4,703 s each on 16 vCPUs (AMD EPYC, Intel Xeon).", "rev-vdW-DF2 stresses of the perfect crystal, for its lattice, in the DFT code (2 atoms): 11 s on 16 vCPUs (AMD EPYC).", "rev-vdW-DF2 single point, with a search for lower electronic states, in the DFT code, 2 runs (128 atoms): 79 to 89 s each on 16 vCPUs (AMD EPYC).", "RPBE+D4 stresses of the perfect crystal, for its lattice, in the DFT code (2 atoms): 8 s on 16 vCPUs (AMD EPYC).", "RPBE+D4 single point, with a search for lower electronic states, in the DFT code, 2 runs (128 atoms): 69 to 98 s each on 16 vCPUs (AMD EPYC).", "rev-vdW-DF2 single point, with a search for lower electronic states, in the DFT code, 2 runs (188 atoms): 22 to 33 s each on one H100.", "rev-vdW-DF2 single point, with a search for lower electronic states, in the DFT code, 2 runs (188 atoms): 20 to 24 s each on one H200.", "RPBE+D4 single point, with a search for lower electronic states, in the DFT code, 2 runs (188 atoms): 20 to 36 s each on one H100.", "RPBE+D4 single point, with a search for lower electronic states, in the DFT code, 2 runs (188 atoms): 18 to 23 s each on one H200.", "r²SCAN+rVV10 single point, with a search for lower electronic states, in the DFT code (188 atoms): 57 s on one H200.", "r²SCAN+rVV10 single point, with a search for lower electronic states, in the DFT code (188 atoms): 66 s on one H100."]}